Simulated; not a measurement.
{"formula": "NaLiTiN2", "space_group": "C2/m", "property": "refractive index and optical absorption", "method": {"name": "r²SCAN by independent particles, moved to HSE06's gap, without excitons, local fields, phonons or spin–orbit coupling", "program": "dft", "known_error": "In our tests on 54 crystals with direct gaps over 1.2 eV, it missed the refractive index measured below the gap by 3% on average, while Abbe numbers were about a quarter too high, and absorption near the edge was often only half the measured."}, "notes": ["The onsets share the error of HSE06's gap. In our tests on 150 semiconductors to which it gave 1 to 4 eV, HSE06 missed the measured gap by 0.3 eV on average, and was up to about 1 eV too narrow in ionic ones.", "Coordinates of k are in the reciprocal axes of the conventional cell.", "The remaining notes are on the crystal's structure and ground state.", "The gap in r²SCAN is typically 20 to 30% too narrow, by our tests."], "values": {"refractive_index_at_long_wavelengths": 2.26, "electronic_permittivity": 5.11, "refractive_index_at_589_nm": 2.39, "refractive_index_at_589_nm_by_polarisation": {"at 4° from a": 2.24, "nearly perpendicular to the ab plane": 2.42, "along b": 2.51}, "birefringence_at_long_wavelengths": 0.221, "birefringence_at_589_nm": 0.268, "abbe_number": 12, "onset_of_direct_absorption_at_1_per_μm_eV": 3.32, "onset_above_band_gap_eV": 0.3, "onset_of_direct_absorption_at_10_per_μm_eV": 3.41, "direct_absorption_at_589_nm_per_μm": 0, "efficiency_of_an_ideal_solar_cell_0.5_μm_thick_by_direct_absorption_percent": 2.0}, "structure": {"cell": {"a": 10.823, "b": 3.389, "c": 7.005, "beta": 99.2}, "sites": [["Na", "4i", 0.1653, 0, 0.1406], ["Li", "4i", 0.1913, 0, 0.5487], ["Ti", "4i", 0.4459, 0, 0.3105], ["N", "4i", 0.1172, 0, 0.8013], ["N", "4i", 0.3849, 0, 0.5551]], "relaxed_in": "r²SCAN", "starting_structure": "a calculated one from the Alexandria database"}, "ground_state": {"method": "r²SCAN", "program": "dft", "energy_above_hull_meV_per_atom": 34, "magnetic_order": "none"}, "notes_on_the_results": {"notes": ["Every transition is moved up by 0.69 eV, which makes the least direct gap 3.29 eV, as in HSE06. The band gap in HSE06 is 3.02 eV, and without phonons nothing is absorbed between the two.", "The transition across r²SCAN's least direct gap, at a point near k = (1, 0.45, 0), is weak: its Kane energy 2|p|²/m is 0.30 eV, as a mean over polarisations. The first transition at that point whose mean Kane energy is 1 eV or more lies 1.30 eV higher.", "Some polarisation reaches 1 per μm at 3.29 eV, and at 3.49 eV all of them do, a spread of 0.20 eV. The first polarisation lies along b and the last at 38° from a, 90° apart.", "Up to 10 eV, the mean ε₂, smoothed by 0.1 eV, has peaks of 8.0 at 5.6 eV, 7.5 at 6.2 eV and 6.1 at 7.9 eV.", "Sunlight (AM1.5G) offers 1.7 mA/cm² above the band gap of 3.02 eV, of which a film 500 nm thick on a mirror, with no reflection at its front, absorbs 0.8 by direct transitions. With only the radiative loss of a perfect absorber with that gap, a film's efficiency would be 2.0%."]}, "run_times": {"this_property": ["HSE06 single point with band energies (10 atoms, 96 k-points, bands at 9 k-points): 28 s on 16 vCPUs (Intel Xeon).", "r²SCAN single point with independent-particle optics (10 atoms, 128 k-points, 73 bands, k·p interpolation between the k-points): 35 s on 4 vCPUs (Intel Xeon).", "r²SCAN single point with independent-particle optics (10 atoms, 128 k-points, 1 k-point for the optics, 26 empty bands): 16 s on 4 vCPUs (Intel Xeon).", "Together these used 11 vCPU-minutes."]}}